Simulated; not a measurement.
{"formula": "ScTi2Mn9", "space_group": "R-3m", "property": "orbital make-up of the electronic states", "method": {"name": "r²SCAN, with Löwdin's projections of the states", "program": "our DFT code", "known_error": "In our tests on 61 crystals, our DFT code and VASP agreed within 0.05 eV on a centre and 1 point on a share nine times in ten, but another choice of orbitals often changes a share by 10 to 60% of itself, and typically moves a centre by 0.1 eV, or by 0.3 for an early metal's d and 0.7 for a metal's p."}, "notes": ["Our DFT code projects the states on free atoms' orbitals, made orthogonal by Löwdin's method, and our own script averages over energy, so counts and shares are approximate.", "A shell's centre is the mean energy of the middle 80% of its filled states, over all its element's atoms, and its marks are the means around their 10% and 90% points. Its count includes its share of the bonds, so a formally empty shell has one too.", "Energies are from the Fermi level, and states are counted down to −12 eV, or −17 for Sc 3d and Ti 3d. A shell may have gaps between its marks, so its centre is a mean and needn't be a level. Weight in a distant band can pull a mark far out, and the centre too.", "Densities of states are of both spins, and are converged to about 5%, except beside narrow peaks and in dips. Those at the Fermi level are averaged over about 0.1 eV, so beside a steep edge they take in its tail.", "The rest of the states lies in shells that aren't named, such as most elements' outer s, or in no orbital, as between the atoms. Most metals' empty p shells aren't projected on, so their neighbours' counts and shares take in part of that weight.", "The d shell of Sc is wide enough to take in part of the neighbours' states, so its weight in the filled states and at the Fermi level can be too high.", "The remaining notes are on the crystal's structure and ground state.", "r²SCAN can give a metal moments that are too large, or that the real one lacks, and can choose the wrong order.", "r²SCAN's large moments on Mn made several metals' volumes over 5% too large in our tests."], "caution": "The crystal's structure or ground state is in some doubt; see the notes after the results.", "structure": {"cell": {"a": 5.146, "c": 23.602}, "sites": [["Sc", "3a", 0, 0, 0], ["Ti", "6c", 0, 0, 0.1443], ["Mn", "3b", 0, 0, 0.5], ["Mn", "6c", 0, 0, 0.3336], ["Mn", "18h", 0.1643, 0.8357, 0.2452]], "relaxed_in": "r²SCAN", "starting_structure": "a calculated one from the Alexandria database"}, "values": {"filled_shells": {"Sc 3d": {"electrons_per_atom": 1.9, "centre_eV": -1.77, "lower_mark_eV": -4.3, "upper_mark_eV": -0.3}, "Ti 3d": {"electrons_per_atom": 2.9, "centre_eV": -1.47, "lower_mark_eV": -3.6, "upper_mark_eV": -0.4}, "Mn 3d": {"electrons_per_atom": 5.7, "centre_eV": -2.89, "lower_mark_eV": -4.2, "upper_mark_eV": -1.0}}, "states_at_the_fermi_level_per_eV_per_atom": 0.5, "mean_states_per_eV_per_atom_in_ranges_from_the_fermi_level": {"−1.5 to 0 eV": 0.89, "−0.3 to 0 eV": 0.72, "0 to 0.3 eV": 0.71, "0 to 1.5 eV": 1.27}, "shares_at_the_fermi_level_percent": {"Mn 3d": 60, "Ti 3d": 16, "Sc 3d": 6, "the rest": 18}, "states_at_the_fermi_level_per_eV_per_atom_of_its_element": {"Sc 3d": 0.34, "Ti 3d": 0.5, "Mn 3d": 0.4}}, "ground_state": {"method": "r²SCAN", "program": "our DFT code", "energy_above_hull_meV_per_atom": 83, "magnetic_order": "ferrimagnetic", "kind_of_order_is_decided_in_this_method": false}, "notes_on_the_results": {"notes": ["Within 1.5 eV of the Fermi level the density of states, per eV and atom and averaged over about 0.1 eV, is highest (1.84) at +1.05 eV. Within 1.5 eV of the Fermi level it is lowest (0.49) at +0.05 eV.", "The remaining notes are on the crystal's structure and ground state.", "The magnetic order is undecided, since the lowest states are too close to rank with confidence."]}, "run_times": {"this_property": ["Our DFT code, r²SCAN single point with density of states (12 atoms, 8×8×8 k-mesh, 15×15×15 k-mesh for the density of states, spin-polarised): 77 s on 16 vCPUs (AMD EPYC)."]}}